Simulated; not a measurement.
{"formula": "Li3CrV2Se6", "space_group": "C2/m", "property": "band gap", "method": {"name": "HSE06, without phonons or spin–orbit coupling", "program": "dft", "known_error": "In our tests on 44 magnetic insulators of 3d metals, HSE06 missed the measured gap, mostly an edge of absorption, by 0.7 eV on average, and was usually too wide."}, "notes": ["HSE06 can open a false gap in a magnetic chalcogenide, pnictide or intermetallic compound of V, Cr, Fe, Co or Ni that is really a metal, or make a real gap far too wide: in one of our tests three times the measured one.", "The remaining notes are on the crystal's structure and ground state.", "Without a U, r²SCAN can turn an insulating sulfide or selenide with moments into a metal, as r²SCAN did GaV₄S₈ in our tests, though most such metals had no gap in HSE06 either.", "r²SCAN can give a metal moments that are too large, or that the real one lacks, and can choose the wrong order."], "caution": "The crystal's structure or ground state is in some doubt; see the notes after the results.", "values": {"band_gap_eV": 0.82, "gap_type": "direct", "valence_top_at": "Γ", "conduction_bottom_at": "Γ", "least_direct_gap_eV": 0.82}, "structure": {"cell": {"a": 6.44, "b": 10.986, "c": 6.661, "beta": 108.85}, "sites": [["Li", "2a", 0, 0, 0], ["Li", "4g", 0, 0.3241, 0], ["Cr", "2d", 0, 0.5, 0.5], ["V", "4h", 0, 0.1535, 0.5], ["Se", "4i", 0.2533, 0, 0.7358], ["Se", "8j", 0.2369, 0.3334, 0.7241]], "relaxed_in": "r²SCAN", "starting_structure": "a calculated one from the Alexandria database"}, "ground_state": {"method": "r²SCAN", "program": "dft", "energy_above_hull_meV_per_atom": 23, "band_gap_eV": 0.0, "magnetic_order": "ferromagnetic", "kind_of_order_is_decided_in_this_method": false}, "notes_on_the_results": {"notes": ["Both edges belong to the majority spin.", "The structure was relaxed as a metal's, since r²SCAN leaves it no gap.", "The remaining notes are on the crystal's structure and ground state.", "The magnetic order is undecided, since the lowest states are too close to rank with confidence."]}, "run_times": {"this_property": ["HSE06 single point with band energies, 3 runs (12 atoms, 84 k-points, spin-polarised): from 2.3 min (bands at 5 k-points) to 3.5 min (bands at 12 k-points) on 16 vCPUs (Intel Xeon), summing to 8.5 min.", "PBEsol+U single point, 6 runs (12 atoms, 18 k-points, spin-polarised): 8 to 26 s each on 4 vCPUs (Intel Xeon), summing to 92 s.", "PBEsol+U search for the lowest filling of the orbitals (12 atoms, 18 k-points, spin-polarised, light settings): 3.3 min on 4 vCPUs (Intel Xeon).", "Together these used 2.6 vCPU-hours."]}}